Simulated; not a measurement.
{"formula": "C2H20GaNO14S2", "space_group": "P2_1", "property": "electric field gradients and quadrupole couplings", "method": {"name": "r²SCAN+rVV10", "program": "dft", "known_error": "In our tests on 74 crystals, 83 quadrupole couplings of various elements lay typically 10% from the measured ones, and within 25% four times in five, though small ones can be far off."}, "notes": ["The gradients are for atoms at rest. Vzz is the tensor's principal value of largest size. A coupling is the size of eQVzz/h, for the isotope's tabulated quadrupole moment Q (Stone, IAEA, INDC(NDS)-0833, 2021). A site's number counts its element's sites in the structure's order.", "Our tests had no ²H, and no ¹⁴N in a molecule. Where water or a CH₃, NH₃ or NH₄ group turns, a measured coupling is an average, and can be far smaller.", "The remaining notes are on the crystal's structure and ground state.", "In a crystal of molecules, the gap in r²SCAN+rVV10 was typically 35 to 45% narrower than by G₀W₀ in our tests."], "caution": "Some of these results are doubtful; see the notes after them.", "structure": {"cell": {"a": 6.13, "b": 10.776, "c": 10.986, "beta": 104.4}, "sites": [["N", "2a", 0.2194, -0.0036, 0.2107], ["H", "2a", -0.007, 0.1215, 0.828], ["H", "2a", 0.0702, 0.4851, 0.1417], ["H", "2a", 0.0169, 0.5315, 0.6838], ["H", "2a", 0.0669, 0.8235, 0.5617], ["H", "2a", 0.0986, 0.9808, 0.1285], ["H", "2a", 0.0632, 0.8716, 0.3089], ["H", "2a", 0.1022, 0.4447, 0.444], ["H", "2a", 0.1148, 0.1565, 0.6002], ["H", "2a", 0.1056, 0.7833, 0.8454], ["H", "2a", 0.2563, 0.0894, 0.2131], ["H", "2a", 0.2516, -0.0209, 0.4042], ["H", "2a", 0.3879, 0.1671, 0.6388], ["H", "2a", 0.3796, 0.8267, 0.1977], ["H", "2a", 0.3982, 0.5056, 0.0655], ["H", "2a", 0.3789, 0.7911, 0.8904], ["H", "2a", 0.4313, 0.4586, 0.3717], ["H", "2a", 0.4332, 0.1241, 0.9334], ["H", "2a", 0.4899, 0.9561, 0.1317], ["H", "2a", 0.4532, 0.4388, 0.701], ["H", "2a", 0.5118, 0.8234, 0.6729], ["Ga", "2a", 0.2501, 0.9751, 0.7436], ["C", "2a", 0.1211, 0.9672, 0.318], ["C", "2a", 0.4252, 0.9239, 0.2098], ["O", "2a", -0.002, 0.2535, 0.8922], ["O", "2a", -0.0162, 0.0342, 0.7957], ["O", "2a", 0.0523, 0.9107, 0.589], ["O", "2a", 0.1183, 0.2406, 0.1203], ["O", "2a", 0.1066, 0.6868, 0.5119], ["O", "2a", 0.1526, 0.433, 0.0125], ["O", "2a", 0.2524, 0.1391, 0.6685], ["O", "2a", 0.245, 0.812, 0.8218], ["O", "2a", 0.3431, 0.5125, 0.4909], ["O", "2a", 0.3956, 0.2581, -0.0016], ["O", "2a", 0.4043, 0.713, 0.4045], ["O", "2a", 0.4475, 0.0387, 0.9024], ["O", "2a", 0.4967, 0.6811, 0.6309], ["O", "2a", 0.483, 0.414, 0.3046], ["S", "2a", 0.1648, 0.294, 0.0055], ["S", "2a", 0.3406, 0.6499, 0.5095]], "relaxed_in": "r²SCAN+rVV10", "starting_structure": "a calculated one from the Materials Project"}, "values": {"sites": {"N": {"Vzz_1e21_V_per_m2": 1.95, "asymmetry": 0.81, "isotope": "14N", "quadrupole_coupling_size_MHz": 0.966, "highest_NQR_line_MHz": 0.92}, "H1": {"Vzz_1e21_V_per_m2": 2.63, "asymmetry": 0.14, "isotope": "2H", "quadrupole_coupling_size_MHz": 0.182, "highest_NQR_line_MHz": 0.143}, "H2": {"Vzz_1e21_V_per_m2": 3.15, "asymmetry": 0.14, "isotope": "2H", "quadrupole_coupling_size_MHz": 0.218, "highest_NQR_line_MHz": 0.171}, "H3": {"Vzz_1e21_V_per_m2": 2.74, "asymmetry": 0.09, "isotope": "2H", "quadrupole_coupling_size_MHz": 0.189, "highest_NQR_line_MHz": 0.146}, "H4": {"Vzz_1e21_V_per_m2": 2.75, "asymmetry": 0.18, "isotope": "2H", "quadrupole_coupling_size_MHz": 0.19, "highest_NQR_line_MHz": 0.151}, "H5": {"Vzz_1e21_V_per_m2": 2.82, "asymmetry": 0.04, "isotope": "2H", "quadrupole_coupling_size_MHz": 0.195, "highest_NQR_line_MHz": 0.148}, "H6": {"Vzz_1e21_V_per_m2": 2.76, "asymmetry": 0.08, "isotope": "2H", "quadrupole_coupling_size_MHz": 0.191, "highest_NQR_line_MHz": 0.147}, "H7": {"Vzz_1e21_V_per_m2": 2.8, "asymmetry": 0.16, "isotope": "2H", "quadrupole_coupling_size_MHz": 0.193, "highest_NQR_line_MHz": 0.153}, "H8": {"Vzz_1e21_V_per_m2": 2.74, "asymmetry": 0.17, "isotope": "2H", "quadrupole_coupling_size_MHz": 0.19, "highest_NQR_line_MHz": 0.15}, "H9": {"Vzz_1e21_V_per_m2": 2.61, "asymmetry": 0.14, "isotope": "2H", "quadrupole_coupling_size_MHz": 0.18, "highest_NQR_line_MHz": 0.141}, "H10": {"Vzz_1e21_V_per_m2": 2.93, "asymmetry": 0.08, "isotope": "2H", "quadrupole_coupling_size_MHz": 0.202, "highest_NQR_line_MHz": 0.156}, "H11": {"Vzz_1e21_V_per_m2": 2.78, "asymmetry": 0.08, "isotope": "2H", "quadrupole_coupling_size_MHz": 0.192, "highest_NQR_line_MHz": 0.148}, "H12": {"Vzz_1e21_V_per_m2": 2.35, "asymmetry": 0.14, "isotope": "2H", "quadrupole_coupling_size_MHz": 0.162, "highest_NQR_line_MHz": 0.127}, "H13": {"Vzz_1e21_V_per_m2": 2.79, "asymmetry": 0.08, "isotope": "2H", "quadrupole_coupling_size_MHz": 0.193, "highest_NQR_line_MHz": 0.148}, "H14": {"Vzz_1e21_V_per_m2": 3.0, "asymmetry": 0.16, "isotope": "2H", "quadrupole_coupling_size_MHz": 0.207, "highest_NQR_line_MHz": 0.164}, "H15": {"Vzz_1e21_V_per_m2": 2.9, "asymmetry": 0.17, "isotope": "2H", "quadrupole_coupling_size_MHz": 0.201, "highest_NQR_line_MHz": 0.159}, "H16": {"Vzz_1e21_V_per_m2": 2.83, "asymmetry": 0.16, "isotope": "2H", "quadrupole_coupling_size_MHz": 0.196, "highest_NQR_line_MHz": 0.155}, "H17": {"Vzz_1e21_V_per_m2": 2.94, "asymmetry": 0.17, "isotope": "2H", "quadrupole_coupling_size_MHz": 0.203, "highest_NQR_line_MHz": 0.161}, "H18": {"Vzz_1e21_V_per_m2": 2.79, "asymmetry": 0.08, "isotope": "2H", "quadrupole_coupling_size_MHz": 0.193, "highest_NQR_line_MHz": 0.149}, "H19": {"Vzz_1e21_V_per_m2": 2.72, "asymmetry": 0.09, "isotope": "2H", "quadrupole_coupling_size_MHz": 0.188, "highest_NQR_line_MHz": 0.145}, "H20": {"Vzz_1e21_V_per_m2": 2.5, "asymmetry": 0.14, "isotope": "2H", "quadrupole_coupling_size_MHz": 0.173, "highest_NQR_line_MHz": 0.136}, "Ga": {"Vzz_1e21_V_per_m2": 1.09, "asymmetry": 0.31, "Vzz_axis": "at 20° to its shortest bond (to O)", "isotope": "69Ga", "quadrupole_coupling_size_MHz": 4.49, "highest_NQR_line_MHz": 2.28}, "C1": {"Vzz_1e21_V_per_m2": 4.12, "asymmetry": 0.08}, "C2": {"Vzz_1e21_V_per_m2": 4.18, "asymmetry": 0.11}, "O1": {"Vzz_1e21_V_per_m2": 13.3, "asymmetry": 0.16, "isotope": "17O", "quadrupole_coupling_size_MHz": 8.22, "highest_NQR_line_MHz": 2.45}, "O2": {"Vzz_1e21_V_per_m2": -12.9, "asymmetry": 0.5, "isotope": "17O", "quadrupole_coupling_size_MHz": 7.96, "highest_NQR_line_MHz": 2.29}, "O3": {"Vzz_1e21_V_per_m2": -14.1, "asymmetry": 0.44, "isotope": "17O", "quadrupole_coupling_size_MHz": 8.71, "highest_NQR_line_MHz": 2.52}, "O4": {"Vzz_1e21_V_per_m2": 13.3, "asymmetry": 0.19, "isotope": "17O", "quadrupole_coupling_size_MHz": 8.26, "highest_NQR_line_MHz": 2.46}, "O5": {"Vzz_1e21_V_per_m2": 13.7, "asymmetry": 0.23, "isotope": "17O", "quadrupole_coupling_size_MHz": 8.51, "highest_NQR_line_MHz": 2.53}, "O6": {"Vzz_1e21_V_per_m2": 13.4, "asymmetry": 0.09, "isotope": "17O", "quadrupole_coupling_size_MHz": 8.32, "highest_NQR_line_MHz": 2.49}, "O7": {"Vzz_1e21_V_per_m2": -12.3, "asymmetry": 0.47, "isotope": "17O", "quadrupole_coupling_size_MHz": 7.59, "highest_NQR_line_MHz": 2.19}, "O8": {"Vzz_1e21_V_per_m2": -13.1, "asymmetry": 0.48, "isotope": "17O", "quadrupole_coupling_size_MHz": 8.09, "highest_NQR_line_MHz": 2.33}, "O9": {"Vzz_1e21_V_per_m2": 13.6, "asymmetry": 0.15, "isotope": "17O", "quadrupole_coupling_size_MHz": 8.39, "highest_NQR_line_MHz": 2.51}, "O10": {"Vzz_1e21_V_per_m2": 13.7, "asymmetry": 0.24, "isotope": "17O", "quadrupole_coupling_size_MHz": 8.46, "highest_NQR_line_MHz": 2.51}, "O11": {"Vzz_1e21_V_per_m2": 13.2, "asymmetry": 0.18, "isotope": "17O", "quadrupole_coupling_size_MHz": 8.16, "highest_NQR_line_MHz": 2.43}, "O12": {"Vzz_1e21_V_per_m2": -14.3, "asymmetry": 0.49, "isotope": "17O", "quadrupole_coupling_size_MHz": 8.85, "highest_NQR_line_MHz": 2.55}, "O13": {"Vzz_1e21_V_per_m2": 13.4, "asymmetry": 0.2, "isotope": "17O", "quadrupole_coupling_size_MHz": 8.28, "highest_NQR_line_MHz": 2.47}, "O14": {"Vzz_1e21_V_per_m2": -12.7, "asymmetry": 0.46, "isotope": "17O", "quadrupole_coupling_size_MHz": 7.83, "highest_NQR_line_MHz": 2.26}, "S1": {"Vzz_1e21_V_per_m2": 1.23, "asymmetry": 0.98, "isotope": "33S", "quadrupole_coupling_size_MHz": 2.07, "highest_NQR_line_MHz": 1.19}, "S2": {"Vzz_1e21_V_per_m2": 1.37, "asymmetry": 0.9, "isotope": "33S", "quadrupole_coupling_size_MHz": 2.3, "highest_NQR_line_MHz": 1.3}}}, "ground_state": {"method": "r²SCAN+rVV10", "program": "dft", "energy_above_hull_meV_per_atom": 52, "magnetic_order": "none"}, "notes_on_the_results": {"notes": ["By Löwdin's projections, Ga's p orbital along the axis of Vzz holds 0.39 electrons, and the two across it 0.39 each on average. These counts move charge from anions to cations, so they compare only between sites with like neighbours, and to about 0.03 electron. In our tests an imbalance of under 0.2 electron followed the gradient poorly.", "Where the asymmetry is near 1, Vzz's sign and axis say little."]}, "run_times": {"this_property": ["r²SCAN+rVV10 single point with electric field gradients (80 atoms, 60 k-points): 44 s on 16 vCPUs (Intel Xeon).", "r²SCAN+rVV10 single point (80 atoms, 60 k-points): 87 s on 16 vCPUs (Intel Xeon).", "Together these used 35 vCPU-minutes."]}}